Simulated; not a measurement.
{"formula": "BaAu2Ge2", "space_group": "I4/mmm", "property": "relaxed structure and formation energy", "method": {"name": "r²SCAN", "program": "dft", "known_error": "On alloys and other crystals with few anions or none in our tests, it missed measured formation enthalpies by 0.05 eV per atom and volumes by 1.5% on average. Its competing phases and elements may have used any of our builds. Put on one zero, their energies agreed within 0.13 meV per atom in nine of ten, but about one magnetic run in fifty ended in another state."}, "notes": ["A learned potential took the relaxation's first steps, and DFT finished it. No distortion of lower symmetry was looked for, except any that an order of spins or orbitals brings, so the crystal may be unstable against one.", "The values with spin–orbit coupling rest on a further run, with no atom moved. All the others leave it out.", "The hull is built from a list of measured and predicted phases of these elements, in the same method. Most of those were relaxed by a learned potential and then loosely by DFT, which in a few left the potential's cell as it was.", "In our tests the cohesive energies of 22 transition metals missed by 0.4 eV per atom on average, and a compound carries its elements' errors in proportion.", "The states at the Fermi level are averaged over about 0.1 eV.", "The formation energy is relative to bcc Ba, fcc Au and diamond Ge.", "The relaxed crystal is itself among the listed phases, one from the Materials Project."], "structure": {"cell": {"a": 4.664, "c": 10.506}, "sites": [["Ba", "2a", 0, 0, 0], ["Au", "4d", 0, 0.5, 0.25], ["Ge", "4e", 0, 0, 0.3746]], "relaxed_in": "r²SCAN", "before_relaxation": {"source": "a calculated one from the Materials Project", "space_group": "I4/mmm", "cell": {"a": 4.659, "c": 10.576}, "sites": [["Ba", "2a", 0, 0, 0], ["Au", "4d", 0, 0.5, 0.25], ["Ge", "4e", 0, 0, 0.375]]}}, "values": {"formation_energy_eV_per_atom": -0.52, "energy_above_hull_meV_per_atom": 14, "cohesive_energy_eV_per_atom": 3.85, "band_gap_eV": 0.0, "states_at_fermi_level_per_eV_per_atom": 0.35, "unenhanced_sommerfeld_coefficient_mJ_per_K2_per_mol_of_atoms": 0.83, "density_g_per_cm3": 9.83, "volume_Å3_per_atom": 22.85, "magnetic_order": "none", "formation_energy_with_spin_orbit_eV_per_atom": -0.524, "band_gap_with_spin_orbit_eV": 0.0, "states_at_fermi_level_with_spin_orbit_per_eV_per_atom": 0.36, "dimensions_of_bonding": 3, "is_polar": false, "nearest_neighbours_Å": {"Ge–Ge": 2.63, "Au–Ge": 2.67, "Ba–Au": 3.51}, "neighbours": {"Ba": "8 Au at 3.51 Å and 8 Ge at 3.55 Å [2 more Ge at 3.94 Å]", "Au": "4 Ge at 2.67 Å, 4 Au at 3.30 Å and 4 Ba at 3.51 Å", "Ge": "1 Ge at 2.63 Å, 4 Au at 2.67 Å and 4 Ba at 3.55 Å [1 more Ba at 3.94 Å]"}, "lowest_mixture_of_other_formulas": [{"formula": "BaAu3Ge", "space_group": "P4/nmm", "share_of_atoms": 0.578, "formation_energy_eV_per_atom": -0.582, "structure_is_by_analogy": true}, {"formula": "Ba4Au3Ge20", "space_group": "Pm-3n", "share_of_atoms": 0.304, "formation_energy_eV_per_atom": -0.365, "structure_is_from": "the Materials Project"}, {"formula": "Ba2AuGe3", "space_group": "Fmmm", "share_of_atoms": 0.118, "formation_energy_eV_per_atom": -0.731, "structure_is_from": "OQMD"}], "energy_above_that_mixture_meV_per_atom": 14}, "notes_on_the_results": {"notes": ["Another structure of this formula, one built by analogy with a form of BaAu₂Sn₂, in space group P4/nmm, lies 5 meV per atom below the crystal. That structure has a formation energy of −0.526 eV per atom and 22.7 Å³ per atom, and is listed with 10 atoms in its primitive cell. On its own mesh of k-points, that structure's gap is zero in r²SCAN.", "No lower state came from starting with parallel spins."]}, "run_times": {"relaxation_and_ground_state": ["r²SCAN single point, 5 runs (5 atoms): from 3 s (288 k-points, light settings) to 19 s (864 k-points) on 4 vCPUs, summing to 48 s.", "r²SCAN relaxation (5 atoms, 400 k-points, 5 steps): 5 s on 4 vCPUs (AMD EPYC 9R05).", "r²SCAN single point with band energies (5 atoms, 400 k-points, bands at 199 k-points): 24 s on 4 vCPUs (Intel Xeon Platinum 8488C).", "r²SCAN single point with density of states (5 atoms, 243 k-points, 1,944-point k-mesh for the density of states): 14 s on 4 vCPUs (Intel Xeon 6975P-C).", "r²SCAN+SOC single point with density of states (5 atoms, 243 k-points, 1,944-point k-mesh for the density of states): 34 s on 4 vCPUs (AMD EPYC 9R45).", "Together these used 8.3 vCPU-minutes."]}}